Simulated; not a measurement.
{"formula": "KAmSiSe4", "space_group": "P2_1", "property": "relaxed structure and formation energy", "method": {"name": "r²SCAN+rVV10", "program": "dft", "known_error": "On compounds of Pa to Cm in our tests, with or without rVV10, it missed over 50 measured formation enthalpies by 0.07 to 0.08 eV per atom and 147 volumes by 2.2% on average."}, "notes": ["One compound that might be among its lowest competing phases, Am₁₂Si₅Se₂₈ (structure by analogy, space group P1, with 45 atoms in its primitive cell), went uncalculated, so the energy above the hull may be too low.", "DFT took every step of the relaxation. No distortion of lower symmetry was looked for, except any that an order of spins or orbitals brings, so the crystal may be unstable against one.", "The values with spin–orbit coupling rest on a further run, with no atom moved and the spins started along c. All the others leave it out. With Pa to Cm we haven't tested the coupling's effect on the formation energy against measurement, and it can differ much between functionals and between programs.", "The hull is built from a list of measured and predicted phases of these elements, in the same method. Most of those were relaxed by a learned potential and then loosely by DFT, which in a few left the potential's cell as it was.", "In our tests the cohesive energies of Th to Cm missed by up to 1 eV per atom.", "The density takes Am's mass number as 243.", "A label such as Se1 counts that element's sites, in the structure's order.", "Our list of phases has no other structure of this formula, so none was compared.", "Nearly all the compounds of Am from which the hull is built are copies of like elements' compounds, so a missing competing phase is likelier than usual.", "A partly filled 5f shell has several states in r²SCAN, and a calculation can end in one that is up to 0.1 eV per atom above the lowest, with another gap and another ranking of the magnetic orders. In our tests against measurement, r²SCAN bound trivalent americium too weakly, by about 0.8 eV for each Am atom, and tetravalent by 0.4. So it can make americium divalent where it really isn't.", "The moments on americium are the spins alone, without the orbital moment. In trivalent americium, the usual kind, the orbital moment cancels the spin, so americium may really have no moment.", "Americium has no stable isotope, so this crystal is radioactive.", "Its two gaps alone don't show whether spin–orbit coupling has inverted the bands.", "r²SCAN+rVV10 can choose the wrong magnetic order, or give one to a crystal that really has none."], "caution": "Some of these results are doubtful; see the notes after them.", "structure": {"cell": {"a": 6.765, "b": 6.986, "c": 8.773, "beta": 107.82}, "sites": [["K", "2a", 0.2422, 0, 0.4374], ["Am", "2a", 0.2639, 0.0221, 0.9436], ["Si", "2a", 0.2861, 0.4735, 0.1827], ["Se", "2a", 0.0801, 0.4237, 0.9276], ["Se", "2a", 0.0907, 0.4665, 0.3488], ["Se", "2a", 0.4686, 0.7392, 0.7683], ["Se", "2a", 0.4774, 0.7459, 0.2139]], "relaxed_in": "r²SCAN+rVV10", "before_relaxation": {"source": "a guess, made by putting other elements into another crystal's structure, with its cell estimated from like compounds, by learned potentials and a fit to DFT's volumes", "space_group": "P2_1", "cell": {"a": 6.761, "b": 6.976, "c": 9.043, "beta": 107.49}, "sites": [["K", "2a", 0.2389, 0, 0.4357], ["Am", "2a", 0.2714, 0.0139, 0.9502], ["Si", "2a", 0.2793, 0.4771, 0.1746], ["Se", "2a", 0.0789, 0.4185, 0.928], ["Se", "2a", 0.082, 0.4758, 0.3348], ["Se", "2a", 0.4731, 0.744, 0.7746], ["Se", "2a", 0.4787, 0.7466, 0.207]]}}, "values": {"formation_energy_eV_per_atom": -1.288, "energy_above_hull_meV_per_atom": 0, "cohesive_energy_eV_per_atom": 4.03, "band_gap_eV": 0.25, "gap_is_direct": false, "least_direct_gap_eV": 0.26, "density_g_per_cm3": 5.27, "volume_Å3_per_atom": 28.19, "magnetic_order": "ferromagnetic", "kind_of_order_is_decided_in_this_method": false, "net_moment_μB_per_formula_unit": 6.0, "formation_energy_with_spin_orbit_eV_per_atom": -1.295, "band_gap_with_spin_orbit_eV": 0.19, "dimensions_of_bonding": 3, "is_polar": true, "nearest_neighbours_Å": {"Si–Se": 2.25, "Am–Se": 2.95, "K–Se": 3.32}, "neighbours": {"K": "8 Se at 3.32 to 3.88 Å and 1 Si at 3.85 Å [1 more Se at 4.33 Å]", "Am": "7 Se at 2.95 to 3.08 Å", "Si": "4 Se (1 at 2.25, 2 at 2.27 and 1 at 2.28 Å) [SiSe₄ tetrahedron, angles 103 to 114°]", "Se1": "1 Si at 2.27 Å, 2 Am at 2.96 and 3.05 Å and 1 K at 3.32 Å", "Se2": "1 Si at 2.25 Å, 1 Am at 2.95 Å and 3 K (1 at 3.35, 1 at 3.43 and 1 at 3.88 Å)", "Se3 and Se4": "1 Si at 2.27 to 2.28 Å, 2 Am at 2.98 to 3.08 Å and 2 K at 3.37 to 3.52 Å"}, "shortest_distances_of_other_pairs_Å": {"Am–Si": 3.56}, "lowest_mixture_of_other_formulas": [{"formula": "K2Si2Se5", "space_group": "P2_1/c", "share_of_atoms": 0.643, "formation_energy_eV_per_atom": -0.95, "structure_is_by_analogy": true}, {"formula": "Am3Se4", "space_group": "I-43d", "share_of_atoms": 0.25, "formation_energy_eV_per_atom": -2.002, "structure_is_by_analogy": true}, {"formula": "AmSe2", "space_group": "P2_1/c", "share_of_atoms": 0.107, "formation_energy_eV_per_atom": -1.591, "structure_is_by_analogy": true}], "energy_above_that_mixture_meV_per_atom": -7}, "notes_on_the_results": {"notes": ["Through its 7 Se, Am shares edges with 2 Am and 3 Si, and corners with 2 Am and 1 Si. Through its 4 Se, Si shares edges with 3 Am, and a corner with 1 Am. That count leaves out K.", "The formation energy is relative to bcc K, double hcp Am (antiferromagnetic in r²SCAN+rVV10, unlike the real metal), diamond Si and trigonal Se.", "The relaxed crystal is itself among the listed phases, one built by analogy with a form of KPrSiSe₄.", "The magnetic order is undecided, since the lowest states are too close to rank with confidence.", "The gap depends on the order: in r²SCAN+rVV10 and on the same k-points, another state, with opposed spins and no net moment, has a gap that is 0.05 eV wider.", "The band gap is indirect, from a point near k = (0.1, 0, 0.07) to a point near k = (0, 0.19, 0.5). Both edges of the gap belong to the majority spin. The least direct gap within one spin lies at the zone-boundary point k = (0, 0, 0.5). r²SCAN puts the filled 5f levels of americium too high and the empty ones too low, so the real gap may be much wider than r²SCAN's. Here k is in the reciprocal axes of the conventional cell."]}, "run_times": {"relaxation_and_ground_state": ["r²SCAN+rVV10 single point, 2 runs (14 atoms, spin-polarised): 1.7 min (30 k-points, light settings) and 2.7 min (24 k-points) on 4 vCPUs (Intel Xeon).", "r²SCAN+rVV10 single point, 19 runs (spin-polarised): from 26 s (28 atoms, 18 k-points, light settings) to 3.1 min (56 atoms, 12 k-points, light settings) on 16 vCPUs, summing to 20 min.", "r²SCAN+rVV10 relaxation (14 atoms, 54 k-points, spin-polarised, 9 steps): 4.8 min on 16 vCPUs (Intel Xeon).", "r²SCAN+rVV10 single point with band energies, 4 runs (14 atoms, spin-polarised): from 70 s (120 k-points, bands at 59 k-points) to 3.5 min (120 k-points, bands at 128 k-points) on 16 vCPUs, summing to 8.3 min.", "r²SCAN+rVV10+SOC single point with band energies, 2 runs (14 atoms, 30 k-points): 4.9 min (bands at 20 k-points) and 52 min (with a search for the band edges over many further k-points) on 16 vCPUs (Intel Xeon).", "Together these used 24 vCPU-hours."]}}